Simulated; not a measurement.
{"formula": "Sc8RuSn2", "space_group": "Immm", "property": "orbital make-up of the electronic states", "method": {"name": "r²SCAN, with Löwdin's projections of the states", "program": "our DFT code", "known_error": "In our tests on 61 crystals, our DFT code and VASP agreed within 0.05 eV on a centre and 1 point on a share nine times in ten, but another choice of orbitals often changes a share by 10 to 60% of itself, and typically moves a centre by 0.1 eV, or by 0.3 for an early metal's d and 0.7 for a metal's p."}, "notes": ["Our DFT code projects the states on free atoms' orbitals, made orthogonal by Löwdin's method, and our own script averages over energy, so counts and shares are approximate.", "A shell's centre is the mean energy of the middle 80% of its filled states, over all its element's atoms, and its marks are the means around their 10% and 90% points. Its count includes its share of the bonds, so a formally empty shell has one too.", "Energies are from the Fermi level, and states are counted down to −12 eV, or −17 for Sc 3d, Sn 5s and Sn 5p. A shell may have gaps between its marks, so its centre is a mean and needn't be a level. Weight in a distant band can pull a mark far out, and the centre too.", "Densities of states are of both spins, and are converged to about 5%, except beside narrow peaks and in dips. Those at the Fermi level are averaged over about 0.1 eV, so beside a steep edge they take in its tail.", "The rest of the states lies in shells that aren't named, such as most elements' outer s, or in no orbital, as between the atoms. Most metals' empty p shells aren't projected on, so their neighbours' counts and shares take in part of that weight.", "The d shell of Sc is wide enough to take in part of the neighbours' states, so its weight in the filled states and at the Fermi level can be too high.", "These states are calculated without spin–orbit coupling, which would split Sn 5p.", "The remaining notes are on the crystal's structure and ground state.", "r²SCAN can give a metal moments that are too large, or that the real one lacks, and can choose the wrong order."], "values": {"filled_shells": {"Sc 3d": {"electrons_per_atom": 1.9, "centre_eV": -1.54, "lower_mark_eV": -3.5, "upper_mark_eV": -0.3}, "Ru 4d": {"electrons_per_atom": 7.5, "centre_eV": -2.53, "lower_mark_eV": -3.0, "upper_mark_eV": -1.9}, "Sn 5s": {"electrons_per_atom": 1.4, "centre_eV": -8.1, "lower_mark_eV": -8.6, "upper_mark_eV": -6.1}, "Sn 5p": {"electrons_per_atom": 3.5, "centre_eV": -2.8, "lower_mark_eV": -4.3, "upper_mark_eV": -1.6}}, "states_at_the_fermi_level_per_eV_per_atom": 0.74, "mean_states_per_eV_per_atom_in_ranges_from_the_fermi_level": {"−1.5 to 0 eV": 0.68, "−0.3 to 0 eV": 0.63, "0 to 0.3 eV": 0.88, "0 to 1.5 eV": 1.13}, "shares_at_the_fermi_level_percent": {"Sc 3d": 83, "Sn 5p": 3, "Ru 4d": 2, "the rest": 11}, "states_at_the_fermi_level_per_eV_per_atom_of_its_element": {"Sc 3d": 0.85, "Ru 4d": 0.2, "Sn 5s": 0.009, "Sn 5p": 0.12}}, "structure": {"cell": {"a": 5.081, "b": 6.543, "c": 14.74}, "sites": [["Sc", "4g", 0, 0.2468, 0], ["Sc", "4i", 0, 0, 0.1858], ["Sc", "8l", 0, 0.2416, 0.3714], ["Ru", "2b", 0, 0.5, 0.5], ["Sn", "4j", 0.5, 0, 0.3143]], "relaxed_in": "r²SCAN", "starting_structure": "a calculated one from the Alexandria database"}, "ground_state": {"method": "r²SCAN", "program": "our DFT code", "energy_above_hull_meV_per_atom": 41, "magnetic_order": "ferromagnetic"}, "notes_on_the_results": {"notes": ["Within 1.5 eV of the Fermi level the density of states, per eV and atom and averaged over about 0.1 eV, is highest (1.50) at +1.00 eV. Within 1.5 eV of the Fermi level it is lowest (0.33) at the lower end of that range."]}, "run_times": {"this_property": ["Our DFT code, r²SCAN single point with density of states (11 atoms, 8×8×8 k-mesh, 14×14×14 k-mesh for the density of states, spin-polarised): 91 s on 16 vCPUs (AMD EPYC)."]}}